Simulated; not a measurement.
{"formula": "Pd3Au2Bi", "space_group": "P-3m1", "property": "Mössbauer parameters", "of": {"nucleus": "197Au"}, "method": {"name": "r²SCAN", "program": "dft", "known_error": "Those of linear gold(I) were 11 to 38% too small, and those of square-planar gold(III) up to 1.9 mm/s off, most of all where the measured one is near zero."}, "notes": ["Spin–orbit coupling is left out, which can move the gradients at and beside Au and Bi. In our tests it moved some heavy elements' by next to nothing, and Bi's in Bi₂Se₃ by over half."], "values": {"sites": {"Au": {"isomer_shift_mm_per_s": null, "quadrupole_splitting_mm_per_s": -0.08, "Vzz_1e21_V_per_m2": -0.71, "asymmetry": 0, "Vzz_axis": "along c (towards a neighbouring Pd)"}}}, "structure": {"cell": {"a": 4.638, "c": 5.636}, "sites": [["Pd", "1a", 0, 0, 0], ["Pd", "2d", "1/3", "2/3", 0.3431], ["Au", "2d", "1/3", "2/3", 0.8541], ["Bi", "1b", 0, 0, 0.5]], "relaxed_in": "r²SCAN", "starting_structure": "a calculated one from the Alexandria database"}, "ground_state": {"method": "r²SCAN", "program": "dft", "energy_above_hull_meV_per_atom": 20, "magnetic_order": "none"}, "notes_on_the_results": {"notes": ["The parameters are for atoms at rest. Velocities are for the γ ray of 77.3 keV. The splitting has the sign of eQVzz, for the ground level's tabulated quadrupole moment Q of +547 mb (Stone, IAEA, INDC(NDS)-0833, 2021).", "At Au the isomer shift comes out as +0.34 mm/s.", "By Löwdin's projections in the DFT code, Au's d orbitals hold 9.75 electrons, and dxy + dx²−y² − (dxz + dyz)/2 − dz² is +0.01, with z along the axis of Vzz. These counts move charge from anions to cations, so they compare only between sites with like neighbours, and to about 0.03 electron. A positive imbalance makes Vzz more positive, but uneven p orbitals, which aren't counted, often outweigh it.", "The isomer shift is against a source in Pt, from the density at the nucleus by a straight line that is fitted to the measured shifts of 12 sites. It misses those by nearly a fifth of their range, so the shift isn't given as a value."]}, "run_times": {"this_property": ["r²SCAN single point with electric field gradients (6 atoms, 3,888 k-points): 37 s on 4 vCPUs (Intel Xeon).", "r²SCAN single point with electric field gradients on a coarser k-mesh as a check (6 atoms, 2,112 k-points): 59 s on 4 vCPUs (Intel Xeon).", "r²SCAN single point (6 atoms, 972 k-points): 21 s on 4 vCPUs (AMD EPYC).", "Together these used 7.8 vCPU-minutes."]}}